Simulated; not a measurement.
{"formula": "MgMnGe2O6", "space_group": "C2/c", "property": "refractive index and optical absorption", "method": {"name": "r²SCAN+U by independent particles, moved to HSE06's gap, without excitons, local fields, phonons or spin–orbit coupling", "program": "dft", "known_error": "We have no test on magnets, and in our tests on 54 other crystals with direct gaps over 1.2 eV, it missed the refractive index measured below the gap by 3% on average."}, "notes": ["In a magnet one shift for all transitions is crude, and those within an ion's own shell, which colour many such crystals, are missing.", "The onsets share the error of HSE06's gap. In our tests on eight chalcogenides of divalent manganese, HSE06 missed the measured gap by 0.3 eV on average, and was about 1 eV too narrow in the one oxide.", "The remaining notes are on the crystal's structure and ground state.", "In our tests on oxides of divalent Mn or Ni, the gap in r²SCAN with a U was mostly too narrow, by up to 1.8 eV.", "r²SCAN+U can choose the wrong magnetic order, or give one to a crystal that really has none."], "values": {"refractive_index_at_long_wavelengths": 1.81, "electronic_permittivity": 3.27, "refractive_index_at_589_nm": 1.84, "refractive_index_at_589_nm_by_polarisation": {"at 5° from b": 1.83, "at 33° from a": 1.83, "at 45° from c": 1.86}, "birefringence_at_long_wavelengths": 0.026, "birefringence_at_589_nm": 0.027, "abbe_number": 38, "onset_of_direct_absorption_at_1_per_μm_eV": 4.15, "onset_above_band_gap_eV": 1.1, "onset_of_direct_absorption_at_10_per_μm_eV": 5.28, "direct_absorption_at_589_nm_per_μm": 0, "efficiency_of_an_ideal_solar_cell_0.5_μm_thick_by_direct_absorption_percent": 0.5}, "structure": {"cell": {"a": 9.798, "b": 9.049, "c": 5.253, "beta": 102.38}, "sites": [["Mg", "4e", 0, 0.0927, 0.25], ["Mn", "4e", 0, 0.7244, 0.25], ["Ge", "8f", 0.2037, 0.4061, 0.2868], ["O", "8f", 0.1146, 0.0865, 0.6299], ["O", "8f", 0.1216, 0.2536, 0.1312], ["O", "8f", 0.1415, 0.4382, 0.5805]], "relaxed_in": "r²SCAN+U (U = 1.7 eV on Mn)", "starting_structure": "a guess, made by putting other elements into another crystal's structure, and relaxing or resizing it with learned potentials"}, "ground_state": {"method": "r²SCAN+U", "program": "dft", "energy_above_hull_meV_per_atom": 0, "magnetic_order": "antiferromagnetic"}, "notes_on_the_results": {"notes": ["Every transition is moved up by 0.99 eV, which makes the least direct gap 3.12 eV, as in HSE06. The band gap in HSE06 is 3.06 eV, and without phonons nothing is absorbed between the two.", "The transition across r²SCAN+U's least direct gap is forbidden or nearly so: its Kane energy 2|p|²/m is under 0.01 eV. The first transition at that point whose mean Kane energy is 1 eV or more lies 1.50 eV higher.", "Direct absorption that is under 1 per μm, but can still matter in a thick piece, begins at the least direct gap of 3.12 eV.", "Some polarisation reaches 1 per μm at 4.00 eV, and at 4.33 eV all of them do, a spread of 0.33 eV. The first polarisation lies at 21° from c and the last at 37° from a, 83° apart.", "Sunlight (AM1.5G) offers 1.6 mA/cm² above the band gap of 3.06 eV, of which a film 500 nm thick on a mirror, with no reflection at its front, absorbs 0.2 by direct transitions. With only the radiative loss of a perfect absorber with that gap, a film's efficiency would be 0.5%."]}, "run_times": {"this_property": ["HSE06 single point with band energies (40 atoms, 18 k-points, bands at 7 k-points, spin-polarised): 59 s on 32 vCPUs (AMD EPYC).", "r²SCAN+U single point with independent-particle optics (40 atoms, 90 k-points, 303 bands, k·p interpolation between the k-points, spin-polarised): 3.4 min on 16 vCPUs (AMD EPYC).", "r²SCAN+U single point with independent-particle optics (40 atoms, 90 k-points, 1 k-point for the optics, 74 empty bands, spin-polarised): 88 s on 16 vCPUs (AMD EPYC).", "Together these used 1.8 vCPU-hours."]}}